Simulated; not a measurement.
{"series": "Ions by the loss of NH2 from GeH(NH2)ₙ, in the gas", "what_changes": "the number of NH2 ligands, n", "about": "These values are gathered from the members' own records, and the series may have further members that aren't given here. A pair of members is compared in the methods that have both. The methods disagree on it if two put it in opposite orders, each by more than any stated margin, and it's otherwise too close to tell if one is within that margin. Signs are counted likewise. A percentage is null where the mean size is within the margin. Agreement between methods doesn't show that they're right.", "quantities": [{"quantity": "the threshold at 0 K of dissociative attachment, with the electron on what is lost, in eV", "methods_and_checks": ["A threshold is the least energy that an electron has to bring for the parts at rest, with no barrier or resonance calculated, and a negative one means that the step gives out energy. Single points in PySCF, in a triple-zeta basis with diffuse functions (quadruple zeta for CCSD(T)), on ωB97X-D3(BJ) structures, with a shared spin–orbit shift and, unless the value is vertical, zero-point energy. A member may never have been made. Each ion has the lowest form that any start reached. Other isomers weren't searched for, and may lie lower. Thresholds of attachment aren't checked against measurements."], "members": [{"member": "e⁻ + GeH(NH2) → GeH + NH2⁻", "ωB97M-V": 3.07, "PBE0-D3(BJ)": 3.15, "r²SCAN-D4": 3.13, "B2GP-PLYP-D3(BJ)": 3.11, "CCSD(T)": 3.05}, {"member": "e⁻ + GeH(NH2)2 → GeH(NH2) + NH2⁻", "ωB97M-V": 1.12, "PBE0-D3(BJ)": 1.35, "r²SCAN-D4": 1.36, "B2GP-PLYP-D3(BJ)": 1.2, "CCSD(T)": 1.1}, {"member": "e⁻ + GeH(NH2)3 → GeH(NH2)2 + NH2⁻", "ωB97M-V": 3.03, "PBE0-D3(BJ)": 3.02, "r²SCAN-D4": 2.89, "B2GP-PLYP-D3(BJ)": 3.06, "CCSD(T)": 3.07}], "agreement": {"margin": 0.05, "all methods": {"on_each_member's_sign": {"agree": 3, "disagree": 0}, "on_each_pair's_order": {"agree": 2, "disagree": 0, "too_close_to_tell": 1}}, "PBE0-D3(BJ) against ωB97M-V": {"on_each_member's_sign": {"agree": 3, "disagree": 0}, "on_each_pair's_order": {"agree": 2, "disagree": 0, "too_close_to_tell": 1}, "mean_difference": 0.1, "mean_absolute_difference_as_percent_of_the_mean_size": 4.4, "mean_absolute_difference_in_changes_between_members_as_percent_of_their_mean_size": 12.3}, "r²SCAN-D4 against ωB97M-V": {"on_each_member's_sign": {"agree": 3, "disagree": 0}, "on_each_pair's_order": {"agree": 2, "disagree": 0, "too_close_to_tell": 1}, "mean_difference": 0.0533, "mean_absolute_difference_as_percent_of_the_mean_size": 6.1, "mean_absolute_difference_in_changes_between_members_as_percent_of_their_mean_size": 19.5}, "B2GP-PLYP-D3(BJ) against ωB97M-V": {"on_each_member's_sign": {"agree": 3, "disagree": 0}, "on_each_pair's_order": {"agree": 2, "disagree": 0, "too_close_to_tell": 1}, "mean_difference": 0.05, "mean_absolute_difference_as_percent_of_the_mean_size": 2.1, "mean_absolute_difference_in_changes_between_members_as_percent_of_their_mean_size": 2.6}, "CCSD(T) against ωB97M-V": {"on_each_member's_sign": {"agree": 3, "disagree": 0}, "on_each_pair's_order": {"agree": 2, "disagree": 0, "too_close_to_tell": 1}, "mean_difference": 0.0, "mean_absolute_difference_as_percent_of_the_mean_size": 1.1, "mean_absolute_difference_in_changes_between_members_as_percent_of_their_mean_size": 3.1}}}, {"quantity": "the threshold at 0 K of dissociative ionisation, in eV", "methods_and_checks": ["A threshold is the least energy that an electron has to bring for the parts at rest, with no barrier or resonance calculated, and a negative one means that the step gives out energy. Single points in PySCF, in a triple-zeta basis with diffuse functions (quadruple zeta for CCSD(T)), on ωB97X-D3(BJ) structures, with a shared spin–orbit shift and, unless the value is vertical, zero-point energy. A member may never have been made. Each ion has the lowest form that any start reached. Other isomers weren't searched for, and may lie lower. The check that follows covers only the members that are marked as within it. On 16 measured thresholds of dissociative ionisation (of halomethanes, three hydrides and three carbonyls), ωB97M-V is off by a mean of 0.25 eV (2.1%), which passes the limit of 3% that was set beforehand, as do its trends."], "members": [{"member": "e⁻ + GeH(NH2) → GeH⁺ + NH2 + 2 e⁻", "ωB97M-V": 11.42, "PBE0-D3(BJ)": 11.53, "r²SCAN-D4": 11.65, "B2GP-PLYP-D3(BJ)": 11.49, "CCSD(T)": 11.54}, {"member": "e⁻ + GeH(NH2)2 → GeH(NH2)⁺ + NH2 + 2 e⁻", "ωB97M-V": 10.5, "PBE0-D3(BJ)": 10.52, "r²SCAN-D4": 10.5, "B2GP-PLYP-D3(BJ)": 10.5, "CCSD(T)": 10.58}, {"member": "e⁻ + GeH(NH2)3 → GeH(NH2)2⁺ + NH2 + 2 e⁻", "ωB97M-V": 9.94, "PBE0-D3(BJ)": 9.87, "r²SCAN-D4": 9.81, "B2GP-PLYP-D3(BJ)": 9.92, "CCSD(T)": 10.02}], "agreement": {"margin": 0.05, "all methods": {"on_each_member's_sign": {"agree": 3, "disagree": 0}, "on_each_pair's_order": {"agree": 3, "disagree": 0}}, "PBE0-D3(BJ) against ωB97M-V": {"on_each_member's_sign": {"agree": 3, "disagree": 0}, "on_each_pair's_order": {"agree": 3, "disagree": 0}, "mean_difference": 0.02, "mean_absolute_difference_as_percent_of_the_mean_size": 0.6, "mean_absolute_difference_in_changes_between_members_as_percent_of_their_mean_size": 12.2}, "r²SCAN-D4 against ωB97M-V": {"on_each_member's_sign": {"agree": 3, "disagree": 0}, "on_each_pair's_order": {"agree": 3, "disagree": 0}, "mean_difference": 0.0333, "mean_absolute_difference_as_percent_of_the_mean_size": 1.1, "mean_absolute_difference_in_changes_between_members_as_percent_of_their_mean_size": 24.3}, "B2GP-PLYP-D3(BJ) against ωB97M-V": {"on_each_member's_sign": {"agree": 3, "disagree": 0}, "on_each_pair's_order": {"agree": 3, "disagree": 0}, "mean_difference": 0.0167, "mean_absolute_difference_as_percent_of_the_mean_size": 0.3, "mean_absolute_difference_in_changes_between_members_as_percent_of_their_mean_size": 6.1}, "CCSD(T) against ωB97M-V": {"on_each_member's_sign": {"agree": 3, "disagree": 0}, "on_each_pair's_order": {"agree": 3, "disagree": 0}, "mean_difference": 0.0933, "mean_absolute_difference_as_percent_of_the_mean_size": 0.9, "mean_absolute_difference_in_changes_between_members_as_percent_of_their_mean_size": 2.7}}}, {"quantity": "the threshold at 0 K of dissociative attachment, with the electron on what remains, in eV", "methods_and_checks": ["A threshold is the least energy that an electron has to bring for the parts at rest, with no barrier or resonance calculated, and a negative one means that the step gives out energy. Single points in PySCF, in a triple-zeta basis with diffuse functions (quadruple zeta for CCSD(T)), on ωB97X-D3(BJ) structures, with a shared spin–orbit shift and, unless the value is vertical, zero-point energy. A member may never have been made. Each ion has the lowest form that any start reached. Other isomers weren't searched for, and may lie lower. Thresholds of attachment aren't checked against measurements."], "members": [{"member": "e⁻ + GeH(NH2) → GeH⁻ + NH2", "ωB97M-V": 2.68, "PBE0-D3(BJ)": 2.47, "r²SCAN-D4": 2.31, "B2GP-PLYP-D3(BJ)": 2.68, "CCSD(T)": 2.61}, {"member": "e⁻ + GeH(NH2)2 → GeH(NH2)⁻ + NH2", "ωB97M-V": 1.69, "PBE0-D3(BJ)": 1.67, "r²SCAN-D4": 1.59, "B2GP-PLYP-D3(BJ)": 1.75, "CCSD(T)": 1.68}, {"member": "e⁻ + GeH(NH2)3 → GeH(NH2)2⁻ + NH2", "ωB97M-V": 2.25, "PBE0-D3(BJ)": 2.26, "r²SCAN-D4": 2.13, "B2GP-PLYP-D3(BJ)": 2.34, "CCSD(T)": 2.33}], "agreement": {"margin": 0.05, "all methods": {"on_each_member's_sign": {"agree": 3, "disagree": 0}, "on_each_pair's_order": {"agree": 3, "disagree": 0}}, "PBE0-D3(BJ) against ωB97M-V": {"on_each_member's_sign": {"agree": 3, "disagree": 0}, "on_each_pair's_order": {"agree": 3, "disagree": 0}, "mean_difference": -0.0733, "mean_absolute_difference_as_percent_of_the_mean_size": 3.6, "mean_absolute_difference_in_changes_between_members_as_percent_of_their_mean_size": 22.2}, "r²SCAN-D4 against ωB97M-V": {"on_each_member's_sign": {"agree": 3, "disagree": 0}, "on_each_pair's_order": {"agree": 3, "disagree": 0}, "mean_difference": -0.197, "mean_absolute_difference_as_percent_of_the_mean_size": 8.9, "mean_absolute_difference_in_changes_between_members_as_percent_of_their_mean_size": 27.3}, "B2GP-PLYP-D3(BJ) against ωB97M-V": {"on_each_member's_sign": {"agree": 3, "disagree": 0}, "on_each_pair's_order": {"agree": 3, "disagree": 0}, "mean_difference": 0.05, "mean_absolute_difference_as_percent_of_the_mean_size": 2.3, "mean_absolute_difference_in_changes_between_members_as_percent_of_their_mean_size": 9.1}, "CCSD(T) against ωB97M-V": {"on_each_member's_sign": {"agree": 3, "disagree": 0}, "on_each_pair's_order": {"agree": 3, "disagree": 0}, "mean_difference": 0.0, "mean_absolute_difference_as_percent_of_the_mean_size": 2.4, "mean_absolute_difference_in_changes_between_members_as_percent_of_their_mean_size": 15.2}}}]}